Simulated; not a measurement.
{"formula": "SrLaGa3O7", "space_group": "Cmm2", "property": "second-order optical susceptibility", "method": {"name": "r²SCAN perturbation theory to third order, for the electrons at low frequency with the ions held", "program": "The DFT code, with our own scripts for the figures over directions", "known_error": "In our tests on 17 crystals with gaps over 1.5 eV in r²SCAN, a main entry was typically 15% from the one measured with infrared light and at worst 3 times it, in NaNO₂, and small entries were far rougher."}, "notes": ["The response has local fields but no excitons, and keeps r²SCAN's own gap, which is about 4.0 eV on its k-mesh, though a mesh can miss the band edges.", "d is half of χ⁽²⁾, in Voigt's notation with x, y and z along a, b and c. Symmetry, and Kleinman's at low frequency, gives the entries that aren't listed, and all change sign in the inverted crystal.", "A powder's d is Kurtz and Perry's root mean square over orientations, which ignores phase matching. The largest d is a size, without its sign.", "Miller's ratio is the powder's d over the cube of the mean linear susceptibility.", "The remaining notes are on the crystal's structure and ground state.", "The gap in r²SCAN is typically 20 to 30% too narrow, by our tests."], "structure": {"cell": {"a": 11.395, "b": 11.372, "c": 5.336}, "sites": [["Sr", "4e", 0, 0.1616, 0], ["La", "4d", 0.3364, 0, 0.0173], ["Ga", "4c", 0.25, 0.25, 0.51], ["Ga", "4d", 0.144, 0, 0.4751], ["Ga", "4e", 0, 0.3565, 0.5426], ["O", "2a", 0, 0, 0.3273], ["O", "2b", 0, 0.5, 0.7067], ["O", "4d", 0.1485, 0, 0.8119], ["O", "4e", 0, 0.3683, 0.205], ["O", "8f", 0.1264, 0.2918, 0.7114], ["O", "8f", 0.2158, 0.1241, 0.305]], "relaxed_in": "r²SCAN", "starting_structure": "a calculated one from the Alexandria database"}, "values": {"powder_d_pm_per_V": 0.12, "largest_d_with_pump_and_harmonic_polarised_alike_pm_per_V": 0.2, "light_polarised_for_that_d": "at θ = 55° from z and φ = 90° from x", "d_pm_per_V": {"d32": 0.18, "d31": -0.05, "d33": -0.02}, "refractive_indices_for_light_polarised": {"along a": 1.864, "along b": 1.823, "along c": 1.858}, "miller_ratio_pm_per_V": 0.008}, "measured": ["Measured on SrLaGa3O7 (melilite, P-421m): refractive index 1.82 (single crystal, at 633 nm, Pr-doped)."], "ground_state": {"method": "r²SCAN", "program": "dft", "energy_above_hull_meV_per_atom": 0, "magnetic_order": "none"}, "run_times": {"this_property": ["r²SCAN DFPT Raman tensors and χ⁽²⁾ with their ground state (24 atoms, 12 k-points, 36-point k-mesh for the density and further k-points of its own for the field's response): 1.7 min on 16 vCPUs (AMD EPYC)."]}}